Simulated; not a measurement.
{"formula": "UCo", "space_group": "I2_13", "property": "electric field gradients and quadrupole couplings", "method": {"name": "r²SCAN", "program": "dft", "known_error": "In our tests on 74 crystals, 83 quadrupole couplings of various elements lay typically 10% from the measured ones, and within 25% four times in five, though small ones can be far off."}, "notes": ["The gradients are for atoms at rest. Vzz is the tensor's principal value of largest size. A coupling is the size of eQVzz/h, for the isotope's tabulated quadrupole moment Q (Stone, IAEA, INDC(NDS)-0833, 2021).", "Spin–orbit coupling is left out, which can move the gradients at and beside U. In our tests it moved some heavy elements' by next to nothing, and Bi's in Bi₂Se₃ by over half.", "The remaining notes are on the crystal's structure and ground state.", "DFT can miss strong correlation in the 5f bands of uranium, so the real states at the Fermi level may be quite different."], "caution": "The crystal's structure or ground state is in some doubt; see the notes after the results.", "structure": {"cell": {"a": 6.258}, "sites": [["U", "8a", 0.0349, 0.0349, 0.0349], ["Co", "8a", 0.2968, 0.2968, 0.2968]], "relaxed_in": "r²SCAN", "starting_structure": "a measured one from the Crystallography Open Database"}, "values": {"sites": {"U": {"Vzz_1e21_V_per_m2": null}, "Co": {"Vzz_1e21_V_per_m2": 1.74, "asymmetry": 0.0, "Vzz_axis": "along ⟨111⟩ (towards a neighbouring U)", "isotope": "59Co", "quadrupole_coupling_size_MHz": 17.7, "highest_NQR_line_MHz": 3.79}}}, "ground_state": {"method": "r²SCAN", "program": "dft", "energy_above_hull_meV_per_atom": 0, "magnetic_order": "none"}, "notes_on_the_results": {"notes": ["In 10²¹ V/m², Vzz comes out as −10.7 (asymmetry 0.00) at U. That isn't given as a value, since the f shell may be partly filled, and this calculation can't be relied on for which of its orbitals are filled.", "Among the atoms of Co, Vzz lies along 4 different directions.", "By Löwdin's projections, Co's d orbitals hold 7.77 electrons, and dxy + dx²−y² − (dxz + dyz)/2 − dz² is 0.00, with z along the axis of Vzz. These counts move charge from anions to cations, so they compare only between sites with like neighbours, and to about 0.03 electron. A positive imbalance makes Vzz more positive, but uneven p orbitals, which aren't counted, often outweigh it.", "The remaining notes are on the crystal's structure and ground state.", "Spin–orbit coupling takes the ground state's density of states at the Fermi level from 0.84 to 1.24 per eV per atom. So large a change may come from a sharp peak, and is then unreliable."]}, "run_times": {"this_property": ["r²SCAN single point with electric field gradients (8 atoms, 15×15×15 k-mesh): 46 s on 16 vCPUs (AMD EPYC).", "r²SCAN single point with electric field gradients (8 atoms, 12×12×12 k-mesh): 82 s on 4 vCPUs (AMD EPYC).", "r²SCAN single point (8 atoms, 9×9×9 k-mesh): 51 s on 4 vCPUs (AMD EPYC).", "Together these used 21 vCPU-minutes."]}}